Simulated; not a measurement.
{"material": "amorphous Hf₃₉Al₃₄Si₂₇ oxide", "family": "amorphous high-κ oxides", "design": {"base": "Hf", "second": "Al", "second_percent": 34, "third": "Si", "third_percent": 27, "fourth": null, "fourth_percent": 0, "nitrogen": 0}, "nominal_atomic_percent": {"Al": 12.01, "Hf": 13.78, "O": 64.66, "Si": 9.54}, "method": "The learned potential PET-MAD-S 1.6 cooled 6 melts of about 100 atoms (starting temperature 4100 to 4500 K) at 91 to 99 K/ps, with its pressure corrected to DFT's, to 45% of their starting temperature, and then to 300 K in a few ps. r²SCAN+rVV10 then relaxed each glass's atoms and volume at 0 K. Springs kept the hot anions from pairing. So fast a quench leaves more disorder than a real glass has, and the composition may really crystallise or unmix. VASP then calculated the cells in r²SCAN+rVV10 at one k-point, without spin. A cell counts as relaxed if no force is over 0.15 eV/Å. A learned potential proposes how the ions follow a strain or a field, and directions in which it slides are pinned. That can leave one cell's modulus a fifth too high. The moduli are Voigt's averages, an upper bound. Neighbours are counted within 1.32 times the cation's usual distance to its three nearest anions, and their means are over the cations. The mean bond length averages each kind of bond's median. The formation energy is from the elements' crystals and molecules, whose runs had their own cutoff and k-meshes, with no correction. The electrons' responses are plain r²SCAN's. The spectrum is of independent electrons on a finer mesh, with the empty bands raised by HSE06's shift. Tauc's line is fitted where α is 30,000 to 200,000 per cm, and no gap is given where it ends well below the cells' lowest transitions. The index is at 633 nm, from ε∞ in a finite field, with that spectrum's dispersion.", "check_against_measurements": {"summary": "Against measurements on dense films and bulk glasses of oxides and oxynitrides, this method's mean error, and its root-mean-square error in a change, were: density 1% low and 5% (45 cases); Young's modulus 18% low and 21% (29 cases); index 1% high and 3% (34 cases); dielectric constant κ 3% low and 37% (76 cases); Tauc gap 13% low and 23% (31 cases, and 1 with no value). Over amorphous materials of all sorts, they were 1% high and 2% for 50 bond lengths, and 1% high and 13% for 53 coordination numbers. No formation energy or thermal conductivity was compared.", "properties": {"density": {"bar": "met", "least_change_taken_as_resolved": "12%"}, "Young's modulus": {"bar": "missed, with an error in a change of 21% (23% among films), against a bar of 11% and 64% for predicting no change", "least_change_taken_as_resolved": "26%"}, "refractive index": {"bar": "missed, with an error in a change of 4.1% among films, against a bar of 3.5% and 19% for predicting no change", "least_change_taken_as_resolved": "7%"}, "dielectric constant κ": {"bar": "missed, with an error in a change of 37% (45% among films), against a bar of 15% and 90% for predicting no change", "least_change_taken_as_resolved": "57%"}, "Tauc gap": {"bar": "missed, with an error in a change of 23%, against a bar of 9% and 39% for predicting no change", "least_change_taken_as_resolved": "26%"}, "mean bond length": {"bar": "missed, with an error in a change of 2.7% among films, against a bar of 2% and 22% for predicting no change", "least_change_taken_as_resolved": "4%"}, "mean coordination number": {"bar": "missed, with an error in a change of 13% (15% among films), against a bar of 10% and 69% for predicting no change", "least_change_taken_as_resolved": "17%"}}}, "density_g_per_cm3": {"mean": 5.569, "standard_error": 0.056, "cells": 6}, "youngs_modulus_gpa": {"mean": 125.406, "standard_error": 4.138, "cells": 6}, "refractive_index": {"mean": 1.794, "standard_error": 0.003, "cells": 4}, "static_dielectric_constant": {"mean": 10.074, "standard_error": 0.216, "cells": 4}, "tauc_gap_ev": {"mean": 5.896, "standard_error": 0.086, "cells": 4}, "mean_coordination": {"mean": 5.127, "standard_error": 0.05, "cells": 6}, "mean_bond_length_angstrom": {"mean": 1.916, "standard_error": 0.004, "cells": 6}, "formation_energy_ev_per_atom": {"mean": -3.327, "standard_error": 0.008, "cells": 6}, "reuss_lower_bound_on_youngs_modulus_gpa": 114.211, "neighbours": {"Al": {"O": {"number": 4.694, "median_distance_angstrom": 1.815}}, "Hf": {"O": {"number": 6.241, "median_distance_angstrom": 2.106}}, "O": {"Al": {"number": 0.871, "median_distance_angstrom": 1.815}, "Hf": {"number": 1.335, "median_distance_angstrom": 2.106}, "Si": {"number": 0.595, "median_distance_angstrom": 1.635}}, "Si": {"O": {"number": 4.053, "median_distance_angstrom": 1.635}}}, "spectrum": {"note": "Near and below the gap it includes the defect states that so fast a quench leaves.", "photon_energy_ev": [4.9, 5.4, 5.9, 6.4, 6.9, 7.4, 7.9, 8.4, 8.9], "epsilon_2": [0.0, 0.0, 0.033, 0.225, 0.782, 1.511, 2.257, 2.692, 2.863]}, "notes_on_the_results": {"remarks": ["HSE06's highest filled and lowest empty levels at Γ, which may be a defect's, lie 5.55, 5.56, 5.60, 5.70 eV apart in the cells. It puts the six levels on each side of the gap 1.16 eV further apart, on average, than r²SCAN does.", "Tauc's line is fitted to the cells' mean r²SCAN spectrum of independent electrons, raised by that much, where α is 30,000 to 200,000 cm⁻¹. α first reaches 10,000 cm⁻¹ at 6.10 eV and 100,000 cm⁻¹ at 6.85 eV.", "The cells' own indices are 1.787, 1.794, 1.799, 1.796, and those cells' mean density is 5.541 g/cm³."]}, "run_times": ["melt and quench on the learned potential PET-MAD-S 1.6 (with VASP's single points, to correct its pressure), 6 runs (99 to 102 atoms): 6,218 to 6,604 s each on 4 vCPUs (AMD EPYC).", "r²SCAN+rVV10 relaxation in VASP, 6 runs (99 to 102 atoms): 221 to 471 s each on 16 vCPUs (AMD EPYC, Intel Xeon).", "r²SCAN response to a field in VASP, 4 runs (99 to 102 atoms): 772 to 1,928 s each on 16 vCPUs (AMD EPYC, Intel Xeon).", "r²SCAN+rVV10 force constants in VASP, 4 runs (99 to 102 atoms): 394 to 678 s each on 16 vCPUs (AMD EPYC, Intel Xeon).", "r²SCAN+rVV10 elastic constants in VASP, 6 runs (99 to 102 atoms): 694 to 1,423 s each on 16 vCPUs (AMD EPYC, Intel Xeon).", "HSE06 levels in VASP, 4 runs (99 to 102 atoms): 141 to 154 s each on 16 vCPUs (AMD EPYC, Intel Xeon).", "r²SCAN optical spectrum in VASP, 4 runs (99 to 102 atoms): 380 to 671 s each on 16 vCPUs (AMD EPYC, Intel Xeon).", "r²SCAN response to a field in VASP (again, by damped steps, as the Born charges had missed their sum rule) (99 atoms): 1,523 s on 16 vCPUs (AMD EPYC)."]}